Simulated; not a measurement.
{"material": "amorphous SiO₂/largely crystalline HfO₂ with an oxide layer of C", "family": "dipole layers between amorphous silica and largely crystalline hafnia", "design": {"dopant": "C", "codopant": null, "share": 50}, "added_cations_1e14_per_cm2": {"C": 7.26}, "method": "Learned potentials made this structure. NEP89 quenched the two films, and PET-MAD relaxed them, and then, with every mass set to 25 u, melted the middle of the stack at 5000 K, held it at 3200 K for 4.5 ps, cooled it to 1400 K in 9 ps and then to 100 K, and relaxed it. r²SCAN at 500 eV (PAW, Γ point, dipole correction) then relaxed it for up to 12 steps, towards 0.12 eV/Å. Atoms tagged 0 stayed where the potentials put them, and those tagged 2 moved as one body. The undoped stacks' and crystalline oxides' values were calculated beforehand in the DFT code, with the same PAW files. A threshold shift is the vacuum step of a blank, which is the same stack with a layer of HfO₂, less this stack's. In trials with C alone, no chain of bonds joined the silica to the hafnia in 12 of 16 cells. The shift of such a cell is that of two separate faces with the oxide between them, and not of a bonded gate stack. About half of the carbon was free CO₂.", "check_against_measurements": "This method missed its check: for six elements, differences between mean shifts were 0.32 V off, where 0.25 was allowed and predicting no change gives 0.44. That supports a large change's direction, and not its size. The other quantities are unchecked. No measured shift was compared for C.", "limits": "There is no silicon channel, gate metal or fixed charge, and the layer was put at the interface by hand. The potentials have no explicit long-range electrostatics. PET-MAD's energies favour large dipoles more than r²SCAN's do, so it probably exaggerates differences between layers. The slab's free faces can set its gap. The melt's height is fixed by an assumed volume for each oxide, which the added thickness mostly repeats.", "note": "This is one small glass. Its step scatters from glass to glass by 0.6 to 1.2 V, depending on the layer, so only the mean of many is a prediction. A state's shares are as the DFT code divides it among the atoms, and another division would give other shares.", "zero_of_the_shifts": "The blank only adds HfO₂ to HfO₂, which should shift nothing, yet its vacuum step lies 0.26 ± 0.05 V from that of the stack with no layer, for an unknown cause. So the zero of these shifts is unsure by about that much, and those from the blank were mostly more negative than the measured ones.", "left_out_of_the_mean_because": "the gap was under 0.2 eV", "r2SCAN": {"vacuum_step_hafnia_less_silica_eV": -1.055, "slab_gap_eV": 0.029, "highest_filled_state_shares": {"O": 0.95, "Si": 0.0, "Hf": 0.04, "C": 0.01}, "lowest_empty_state_shares": {"O": 0.96, "Si": 0.0, "Hf": 0.04, "C": 0.01}, "threshold_shift_V": 0.139, "largest_force_left_eV_per_angstrom": 0.215, "dopants": {"C": {"effective_coordination_number": 2.2, "oxygen_bond_angstrom": 1.202, "share_of_its_oxygens_on_Si": 0.11, "share_of_its_oxygens_on_Hf": 0.33}}, "Si_O_Si_bridges": 46, "oxygens_on_one_Si": 4, "O_O_bonds": 0}, "structure_from_the_learned_potentials": {"cell_angstrom": [10.5, 10.5, 31.0], "elements": "O O O O O O O O O O Si O O Si O Si O Si Si Si O O Si O Si Si O O O O O O O O O Si Si Si Si O O O O Si Si Si Si O O O O O O Si O Si Si Si O Si Si O O O Si O O O O O O O O O Hf O O Hf O O O O Hf Hf O Hf Hf O O O O O O O Hf Hf Hf O O O Hf O O O O Hf O O O O O Hf Hf O O O O Hf O O O Hf Hf O O Hf Hf O O O Hf O Hf O O Hf Hf O Hf O Hf O O O O C O C C O O O O O C C O C O C O C O O O O O O", "tags": "111111010110011001101100110001111110100000001100101011010100010101000000212212122222111121121111122112211112221212222211212122112222211111212211111111111111111111111111", "positions_angstrom": [[4.149, 5.704, 10.852], [4.8, 6.539, 13.207], [9.2, 9.994, 11.176], [0.784, 0.863, 10.672], [9.847, 3.443, 10.421], [9.095, 4.052, 13.395], [4.453, 9.65, 7.099], [6.139, 2.811, 14.277], [8.537, 1.467, 6.65], [9.424, 5.893, 11.48], [4.335, 5.183, 12.42], [7.376, 3.233, 5.337], [0.946, 4.693, 7.339], [1.602, 3.95, 13.174], [5.69, 0.004, 10.828], [6.876, 3.673, 9.26], [5.668, 2.308, 6.862], [5.773, 0.206, 12.415], [0.713, 2.513, 10.571], [7.638, 4.477, 6.378], [7.544, 4.667, 10.304], [6.961, 2.113, 9.77], [7.037, 1.801, 6.122], [3.736, 7.984, 9.158], [9.686, 2.685, 14.118], [10.236, 10.293, 9.956], [4.227, 7.091, 6.751], [0.634, 2.072, 6.93], [2.06, 8.692, 7.232], [9.167, 9.336, 13.772], [3.153, 4.442, 13.235], [5.056, 1.704, 12.655], [7.295, 0.368, 12.866], [9.664, 1.409, 13.045], [9.316, 6.698, 13.986], [10.15, 5.696, 7.362], [8.409, 7.988, 14.344], [1.544, 3.213, 7.668], [5.978, 0.838, 9.509], [6.539, 0.26, 5.745], [0.088, 8.867, 9.064], [5.784, 6.479, 8.727], [7.687, 3.846, 7.876], [4.573, 2.698, 7.988], [5.652, 7.854, 12.709], [4.798, 6.96, 9.951], [0.469, 8.68, 7.482], [9.09, 5.178, 6.237], [5.666, 7.745, 11.074], [5.279, 3.87, 8.902], [3.114, 0.91, 17.729], [10.352, 9.984, 6.707], [1.535, 3.056, 11.831], [8.886, 0.018, 12.719], [9.738, 0.863, 8.837], [9.738, 5.512, 13.031], [5.798, 6.813, 7.12], [9.16, 4.926, 10.234], [4.536, 1.378, 8.944], [9.944, 0.983, 7.237], [3.575, 8.362, 7.569], [7.09, 7.803, 13.379], [6.461, 5.6, 6.291], [0.62, 6.045, 16.671], [6.073, 9.755, 6.962], [0.805, 3.072, 14.308], [9.519, 5.755, 8.856], [6.605, 8.215, 6.81], [3.15, 3.108, 7.327], [6.627, 10.364, 8.377], [1.504, 2.949, 9.256], [10.481, 7.232, 6.965], [4.685, 1.401, 23.846], [3.028, 10.373, 21.948], [1.183, 8.122, 25.235], [1.18, 9.376, 23.652], [8.811, 2.278, 15.383], [6.432, 5.537, 24.135], [4.878, 2.112, 21.047], [1.185, 6.65, 23.848], [6.431, 4.163, 25.605], [8.179, 9.378, 23.652], [9.932, 5.539, 24.135], [4.684, 2.87, 25.237], [9.852, 8.263, 21.226], [1.124, 4.205, 21.385], [7.904, 8.748, 17.752], [10.036, 3.053, 21.47], [8.182, 6.653, 23.845], [0.784, 5.241, 19.759], [5.05, 8.271, 16.064], [1.186, 4.124, 23.655], [6.623, 8.067, 21.419], [7.746, 10.162, 19.613], [7.053, 1.738, 16.328], [1.038, 9.569, 21.433], [3.195, 1.184, 19.99], [2.934, 1.723, 25.663], [2.932, 4.164, 25.613], [10.138, 10.35, 17.376], [8.364, 4.113, 21.545], [9.928, 1.724, 25.662], [2.934, 6.974, 25.663], [6.358, 5.157, 22.019], [7.417, 2.581, 20.892], [6.232, 6.457, 20.14], [2.956, 7.151, 18.838], [6.432, 9.414, 25.61], [8.183, 1.406, 23.837], [4.683, 6.652, 23.844], [0.374, 2.01, 17.776], [9.93, 0.288, 24.136], [4.491, 4.028, 21.433], [6.431, 6.972, 25.662], [9.932, 6.974, 25.661], [4.689, 9.377, 23.65], [4.68, 4.125, 23.654], [2.932, 0.288, 24.135], [5.062, 9.376, 13.033], [2.576, 2.959, 20.723], [1.182, 1.401, 23.852], [4.921, 9.311, 21.535], [4.684, 8.122, 25.235], [9.868, 0.119, 22.051], [2.933, 9.415, 25.604], [8.182, 2.872, 25.231], [6.424, 1.36, 19.779], [6.49, 0.086, 22.02], [8.183, 4.13, 23.649], [6.437, 1.721, 25.66], [8.182, 8.122, 25.236], [9.931, 4.166, 25.606], [6.435, 0.285, 24.134], [2.911, 5.184, 22.074], [1.572, 9.305, 12.954], [9.945, 6.624, 20.024], [8.216, 9.496, 21.45], [8.156, 5.616, 20.079], [1.182, 2.874, 25.239], [1.442, 0.196, 19.937], [2.933, 5.536, 24.14], [9.928, 9.415, 25.607], [9.968, 5.561, 22.041], [9.436, 7.79, 18.543], [2.76, 5.282, 16.215], [4.208, 1.521, 17.531], [4.888, 1.552, 16.458], [5.566, 2.812, 13.21], [2.988, 7.482, 19.993], [1.922, 7.805, 20.714], [6.779, 4.602, 16.369], [4.161, 7.559, 20.687], [2.542, 0.545, 14.14], [8.134, 7.995, 15.892], [0.02, 0.93, 17.589], [5.886, 5.248, 16.613], [4.981, 4.983, 19.815], [2.055, 10.172, 13.556], [0.848, 5.37, 13.088], [1.696, 5.672, 16.466], [6.571, 7.566, 18.553], [3.899, 8.288, 15.946], [4.645, 2.138, 18.61], [4.809, 10.325, 19.86], [7.215, 2.232, 18.148], [7.277, 10.411, 16.697], [5.437, 3.901, 12.442], [2.754, 8.309, 15.772]]}, "structure_after_r2SCAN": {"cell_angstrom": [10.5, 10.5, 31.0], "elements": "O O O O O O O O O O Si O O Si O Si O Si Si Si O O Si O Si Si O O O O O O O O O Si Si Si Si O O O O Si Si Si Si O O O O O O Si O Si Si Si O Si Si O O O Si O O O O O O O O O Hf O O Hf O O O O Hf Hf O Hf Hf O O O O O O O Hf Hf Hf O O O Hf O O O O Hf O O O O O Hf Hf O O O O Hf O O O Hf Hf O O Hf Hf O O O Hf O Hf O O Hf Hf O Hf O Hf O O O O C O C C O O O O O C C O C O C O C O O O O O O", "tags": "111111010110011001101100110001111110100000001100101011010100010101000000212212122222111121121111122112211112221212222211212122112222211111212211111111111111111111111111", "positions_angstrom": [[4.168, 5.76, 10.846], [5.006, 6.542, 13.177], [9.195, 10.064, 11.13], [0.818, 0.867, 10.663], [9.898, 3.477, 10.485], [9.238, 4.167, 13.34], [4.453, 9.65, 7.099], [6.418, 2.992, 14.071], [8.537, 1.467, 6.65], [9.458, 5.97, 11.437], [4.44, 5.233, 12.378], [7.376, 3.233, 5.337], [0.946, 4.693, 7.339], [1.743, 4.015, 13.097], [5.739, 0.039, 10.861], [6.876, 3.673, 9.26], [5.668, 2.308, 6.862], [5.864, 0.236, 12.442], [0.755, 2.526, 10.588], [7.638, 4.477, 6.378], [7.569, 4.652, 10.31], [6.964, 2.114, 9.765], [7.037, 1.801, 6.122], [3.736, 7.984, 9.158], [9.848, 2.799, 14.011], [10.266, 10.301, 9.934], [4.227, 7.091, 6.751], [0.634, 2.072, 6.93], [2.06, 8.692, 7.232], [9.368, 9.441, 13.658], [3.282, 4.513, 13.244], [5.138, 1.728, 12.732], [7.386, 0.454, 12.884], [9.754, 1.527, 12.95], [9.514, 6.8, 13.952], [10.15, 5.696, 7.362], [8.586, 8.1, 14.186], [1.544, 3.213, 7.668], [5.978, 0.838, 9.509], [6.539, 0.26, 5.745], [0.088, 8.867, 9.064], [5.784, 6.479, 8.727], [7.687, 3.846, 7.876], [4.573, 2.698, 7.988], [5.801, 7.883, 12.649], [4.816, 6.996, 9.936], [0.469, 8.68, 7.482], [9.09, 5.178, 6.237], [5.716, 7.794, 11.024], [5.279, 3.87, 8.902], [3.226, 1.58, 17.518], [10.352, 9.984, 6.707], [1.671, 3.074, 11.79], [8.97, 0.133, 12.654], [9.738, 0.863, 8.837], [9.883, 5.614, 12.957], [5.798, 6.813, 7.12], [9.18, 4.939, 10.24], [4.536, 1.378, 8.944], [9.944, 0.983, 7.237], [3.575, 8.362, 7.569], [7.295, 7.86, 13.205], [6.461, 5.6, 6.291], [0.084, 5.465, 16.702], [6.073, 9.755, 6.962], [0.951, 3.158, 14.247], [9.519, 5.755, 8.856], [6.605, 8.215, 6.81], [3.15, 3.108, 7.327], [6.627, 10.364, 8.377], [1.504, 2.949, 9.256], [10.481, 7.232, 6.965], [4.951, 1.984, 23.538], [3.284, 10.934, 21.625], [1.449, 8.705, 24.928], [1.446, 9.959, 23.344], [9.009, 2.446, 15.31], [6.698, 6.12, 23.827], [5.174, 2.662, 20.787], [1.451, 7.233, 23.54], [6.697, 4.746, 25.298], [8.445, 9.961, 23.345], [10.198, 6.122, 23.828], [4.95, 3.453, 24.929], [10.114, 8.759, 20.924], [1.47, 4.805, 21.1], [8.101, 9.224, 17.452], [10.266, 3.695, 21.27], [8.448, 7.236, 23.537], [1.098, 5.815, 19.456], [4.445, 8.69, 16.035], [1.452, 4.707, 23.348], [6.866, 8.595, 21.136], [7.978, 10.631, 19.337], [7.169, 2.101, 16.043], [1.3, 10.107, 21.153], [3.418, 1.711, 19.734], [3.2, 2.306, 25.355], [3.198, 4.746, 25.306], [10.128, 10.961, 17.274], [8.53, 4.704, 21.247], [10.194, 2.307, 25.355], [3.2, 7.557, 25.355], [6.625, 5.696, 21.699], [7.691, 3.11, 20.606], [6.471, 6.994, 19.838], [3.189, 7.498, 18.61], [6.698, 9.997, 25.303], [8.449, 1.989, 23.529], [4.949, 7.235, 23.536], [0.283, 2.605, 17.876], [10.196, 0.871, 23.828], [4.762, 4.57, 21.152], [6.697, 7.554, 25.354], [10.198, 7.557, 25.354], [4.955, 9.96, 23.343], [4.946, 4.708, 23.346], [3.198, 0.871, 23.828], [5.205, 9.38, 13.056], [2.837, 3.499, 20.472], [1.448, 1.984, 23.544], [5.182, 9.851, 21.262], [4.95, 8.705, 24.927], [10.125, 0.661, 21.711], [3.199, 9.998, 25.296], [8.448, 3.455, 24.924], [6.667, 1.815, 19.52], [6.748, 0.631, 21.679], [8.449, 4.713, 23.342], [6.703, 2.304, 25.352], [8.448, 8.705, 24.929], [10.197, 4.748, 25.299], [6.701, 0.868, 23.827], [3.18, 5.788, 21.736], [1.807, 8.878, 12.163], [10.185, 7.16, 19.669], [8.47, 9.993, 21.172], [8.401, 6.168, 19.762], [1.448, 3.456, 24.932], [1.667, 0.736, 19.65], [3.199, 6.118, 23.832], [10.194, 9.998, 25.3], [10.228, 6.09, 21.692], [9.723, 8.318, 18.204], [2.327, 4.865, 16.617], [4.368, 2.087, 17.279], [4.988, 2.067, 16.181], [5.701, 2.877, 13.088], [3.257, 7.967, 19.729], [2.216, 8.378, 20.405], [6.506, 4.824, 16.25], [4.438, 8.092, 20.354], [2.374, 0.164, 13.54], [8.225, 8.246, 15.72], [-0.043, 1.536, 17.584], [5.733, 5.638, 16.376], [5.247, 5.496, 19.52], [2.087, 9.773, 12.855], [0.987, 5.43, 12.942], [1.208, 5.166, 16.675], [6.762, 8.092, 18.264], [3.328, 8.431, 15.86], [4.909, 2.644, 18.346], [5.032, 10.854, 19.579], [7.478, 2.563, 17.872], [7.295, 10.75, 16.38], [5.471, 3.895, 12.274], [2.21, 8.177, 15.651]]}, "run_times": ["melt and quench of 2 cells with the learned potential PET-MAD, 64 runs (168 atoms): 2,936 to 5,599 s each on 4 vCPUs (AMD EPYC).", "r²SCAN relaxation, 125 runs (168 atoms): 223 to 1,000 s each on 16 vCPUs (AMD EPYC, Intel Xeon).", "HSE06 single point, 3 runs (168 atoms): 396 to 629 s each on 16 vCPUs (AMD EPYC).", "r²SCAN relaxation (168 atoms): 431 s on 16 vCPUs (AMD EPYC)."]}